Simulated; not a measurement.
{"formula": "LaMn2GeN", "space_group": "Cmcm", "property": "magnetic ground state among collinear orders", "method": {"name": "r²SCAN", "program": "dft", "known_error": "On insulators without a U in our tests, it told rightly whether a magnet has a net moment or is an antiferromagnet in 124 of 135, missed measured ordered moments by 0.4 μB on average, and gave an order to 9 of 22 that really have none. Its competing phases and elements may have used one too. Put on one zero, their energies agreed within 0.13 meV per atom in nine of ten, but about one magnetic run in fifty ended in another state."}, "notes": ["The moments are spins alone, and a site's is that within a sphere whose radius is about 0.4 of its atom's shortest bond."], "caution": "Some of these results are doubtful; see the notes after them.", "structure": {"cell": {"a": 3.915, "b": 11.535, "c": 7.377}, "sites": [["La", "4c", 0, 0.4577, 0.25], ["Mn", "8f", 0, 0.1625, 0.0568], ["Ge", "4c", 0, 0.7321, 0.25], ["N", "4a", 0, 0, 0]], "relaxed_in": "r²SCAN", "starting_structure": "a calculated one, made by putting other elements into a structure from the Materials Project or the Crystallography Open Database and relaxing it with the learned potential PET-OMat"}, "values": {"magnetic_order": "antiferromagnetic", "kind_of_order_is_decided_in_this_method": true, "net_moment_μB_per_formula_unit": 0.0, "site_moments_μB": {"Mn": [3.1, -3.1]}, "list_of_orders": [{"order": "the ground state's order (spins opposed in all of the Mn–Mn pairs at 2.85 Å, all at 2.93 Å and all at 3.84 Å)", "energy_meV_per_magnetic_atom": -280}, {"order": "spins opposed in none of the Mn–Mn pairs at 2.85 Å, all at 2.93 Å and all at 3.84 Å", "energy_meV_per_magnetic_atom": -240}, {"order": "spins opposed in all of the Mn–Mn pairs at 2.85 Å, half at 2.93 Å and all at 3.84 Å", "energy_meV_per_magnetic_atom": -200}, {"order": "spins opposed in all of the Mn–Mn pairs at 2.85 Å, all at 2.93 Å and none at 3.84 Å", "energy_meV_per_magnetic_atom": -143}, {"order": "parallel spins", "energy_meV_per_magnetic_atom": 0}]}, "ground_state": {"method": "r²SCAN", "program": "dft", "energy_above_hull_meV_per_atom": 0}, "notes_on_the_results": {"notes": ["By their coarse meshes of k-points, the list's energies can be several meV off.", "Spins are opposed in all of the Mn–Mn pairs at 2.85 Å and in all at 2.93 Å. The pairs that N bridges at over 140° are Mn–N–Mn at 3.84 Å (180°), all opposed.", "This is the lowest state found from 21 collinear starts. The list's distances and energies, per Mn, are from rougher runs with fewer k-points, on one structure close to the final one. With the two compared states relaxed and with the full k-points, this state lies 243 meV per Mn below parallel spins. The list leaves out further states, from −120 up.", "Calculated moments can open a gap as narrow as this crystal's in one that is really a metal, as r²SCAN's do in TaSe₂, though a real gap may also be wider."]}}